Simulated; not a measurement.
{"material": "amorphous Si₄₆B₃₃H₂₁ at 2.183 g/cm³", "nominal_atomic_percent": {"B": 33.0, "H": 21.0, "Si": 46.0}, "how_its_cells_were_made": "Learned potentials (NEPs) cooled 6 melts of about 117 atoms (starting temperature 2200 to 2500 K) at 4.7 to 5.4 K/ps, at the stated density. Of several coolings of each, the amorphous one of lowest energy was annealed by the learned potential PET-MAD. The amorphous ones were 6 from NEP89. VASP, in r²SCAN+rVV10 without spin, then relaxed each glass's atoms at 0 K. Springs hindered gas molecules from forming while it was hot. The density is an input. So fast a quench leaves far more dangling bonds than a real film has, and the composition may really crystallise or unmix.", "cell": "Number 6 of 6. One cell's values scatter about the glass's.", "atoms_in_the_cell": {"B": 38, "H": 24, "Si": 53}, "structure": {"method": "A learned potential's quench, last relaxed in r²SCAN+rVV10 by our DFT code.", "cubic_cell_side_angstrom": 11.353, "positions_angstrom": {"B": [[6.44, 7.39, 0.57], [5.34, 2.0, 8.96], [5.55, 7.02, 10.43], [7.99, 5.49, 10.44], [8.06, 8.24, 9.72], [6.62, 0.81, 8.81], [9.54, 10.55, 5.6], [5.37, 1.1, 5.33], [2.62, 6.26, 0.68], [6.45, 5.74, 11.31], [7.57, 1.15, 7.4], [6.87, 0.56, 5.99], [0.83, 5.99, 0.67], [6.83, 2.44, 8.2], [1.95, 4.63, 0.41], [5.45, 10.96, 6.23], [8.98, 6.98, 10.61], [3.6, 5.52, 3.71], [4.14, 1.88, 7.74], [8.09, 6.63, 9.1], [5.01, 0.31, 8.06], [4.09, 0.7, 6.49], [6.55, 5.88, 9.53], [6.66, 11.01, 7.48], [3.56, 6.65, 2.29], [2.11, 5.47, 4.58], [7.99, 8.19, 0.13], [6.57, 7.54, 9.05], [0.81, 4.5, 3.85], [6.47, 2.29, 6.35], [4.63, 2.37, 6.17], [7.97, 6.45, 0.6], [6.51, 8.5, 10.53], [9.4, 3.23, 5.42], [5.39, 3.06, 7.55], [2.55, 4.03, 3.57], [2.58, 6.96, 3.8], [0.81, 6.44, 3.83]], "H": [[7.57, 3.32, 8.63], [7.12, 0.38, 9.79], [9.06, 10.7, 10.18], [4.99, 2.34, 10.05], [2.28, 3.7, 6.69], [5.99, 9.56, 10.5], [6.08, 7.91, 8.02], [8.6, 9.08, 9.08], [8.83, 9.6, 5.89], [2.88, 3.06, 4.16], [7.18, 9.98, 7.76], [8.81, 1.14, 7.56], [4.47, 10.71, 8.67], [3.08, 2.29, 8.04], [4.05, 3.16, 5.5], [7.04, 3.1, 5.72], [6.1, 5.02, 8.79], [8.68, 6.4, 8.12], [5.25, 1.1, 4.15], [9.12, 2.67, 6.44], [2.82, 2.36, 0.71], [4.3, 2.05, 2.64], [7.79, 5.04, 6.92], [10.23, 8.51, 7.69]], "Si": [[11.3, 7.95, 6.82], [10.4, 10.78, 9.54], [1.83, 1.68, 9.3], [10.99, 6.8, 10.6], [1.91, 5.14, 6.54], [8.98, 5.04, 6.02], [6.42, 7.5, 4.28], [0.99, 9.55, 1.13], [7.05, 0.35, 0.82], [4.74, 9.86, 2.27], [3.03, 8.56, 4.95], [2.03, 9.1, 7.04], [1.25, 3.48, 1.97], [10.78, 7.72, 4.58], [3.17, 5.58, 8.49], [3.32, 11.13, 9.85], [10.37, 2.94, 9.15], [2.6, 10.83, 2.29], [11.28, 1.34, 10.53], [4.87, 11.26, 0.31], [3.61, 1.39, 1.52], [8.4, 2.52, 3.91], [8.43, 9.84, 1.22], [3.52, 7.05, 10.32], [0.44, 9.0, 10.24], [8.18, 0.28, 4.58], [1.72, 10.41, 4.34], [2.18, 0.09, 6.3], [3.55, 4.64, 1.73], [6.81, 4.24, 3.41], [11.12, 5.46, 2.32], [8.74, 5.54, 2.25], [1.51, 7.41, 2.04], [5.23, 9.4, 4.96], [0.13, 4.95, 9.27], [2.56, 8.98, 9.33], [5.83, 4.26, 1.21], [11.31, 3.41, 5.43], [5.06, 4.97, 7.27], [8.51, 3.6, 10.2], [10.82, 9.99, 4.21], [10.23, 0.1, 7.22], [8.66, 6.72, 4.39], [11.02, 5.63, 7.12], [11.04, 1.7, 1.44], [10.5, 10.72, 2.05], [2.19, 3.96, 9.87], [9.16, 3.08, 1.83], [5.3, 7.65, 2.17], [0.62, 1.66, 7.09], [6.95, 10.59, 2.91], [5.34, 5.5, 4.85], [7.31, 2.57, 0.46]]}}, "density": {"method": "It's an input.", "g_per_cm3": 2.18}, "pressure": {"method": "The static pressure at that density, in r²SCAN+rVV10 by our DFT code.", "known_error": "It was within 1.5 GPa of VASP's in 19 films. It depends on the quench, and isn't a prediction of a deposited film's stress.", "gpa": 2.2}, "thermal_conductivity": {"method": "Calculated by the harmonic theory of Allen and Feldman, in r²SCAN+rVV10 without spin, by our plane-wave PAW DFT code. That relaxed the cell's atoms again at its volume, to 0.003 eV/Å, and found its force constants by perturbation theory, at 500 eV and the k-point (¼, ¼, ¼). They were interpolated to 4×4×4 wavevectors. The long-ranged forces of the Born charges are left out in this cell, where the filled and empty levels at that k-point, which may be a defect's, lie within 0.5 eV, and the levels there are smeared by 0.05 eV. A mode's diffusivity sums its couplings to the others by the heat flux, and we gave that sum's delta function a Gaussian's standard deviation of 1.4 meV, which is four spacings of the lower half of the modes. The modes have Bose–Einstein statistics, and the structure is frozen at every temperature. Anharmonicity, the long free paths of sound waves, any electrons' heat and a film's interfaces are left out.", "known_error": "It failed its check, and can read far too low. For 17 films of silicon nitride, silicon and carbon at room temperature, it gave a median 0.7 of the measured value, and 0.4 to 1.0 for eight in ten. It told them apart no better than one constant does. Hydrogenated silicon came out at a third of the measured value, and a bulk diamond-like carbon at under a tenth. Three carbon films read 0.8 to 1.5 at room temperature, and 0.4 to 0.9 at 100 K.", "cautions": ["Some of these results are doubtful; see the notes after them."], "at_300_k_w_per_m_k": 0.589, "along_x_y_and_z_at_300_k_w_per_m_k": [0.637, 0.581, 0.549], "by_temperature_w_per_m_k": {"100 K": 0.341, "150 K": 0.452, "200 K": 0.519, "250 K": 0.561, "300 K": 0.589, "400 K": 0.621, "500 K": 0.638, "600 K": 0.649}, "notes_on_the_results": {"cautions": ["In this cell, halving or doubling the Gaussian changes the value at 100 K by 13%."]}}, "run_times": ["r²SCAN+rVV10 relaxation, perturbation theory and Allen–Feldman sums in our DFT code (115 atoms): 682 s on 16 vCPUs (AMD EPYC)."]}